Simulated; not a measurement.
{"formula": "Na3Ce2NpTe6", "space_group": "C2/m", "property": "relaxed structure and formation energy", "method": {"name": "r²SCAN+rVV10", "program": "dft", "known_error": "On compounds of Pa to Cm in our tests, with or without rVV10, it missed over 50 measured formation enthalpies by 0.07 to 0.08 eV per atom and 147 volumes by 2.2% on average."}, "notes": ["A learned potential took the relaxation's first steps, and DFT finished it. No distortion of lower symmetry was looked for, except any that an order of spins or orbitals brings, so the crystal may be unstable against one.", "The values with spin–orbit coupling rest on a further run, with no atom moved and the spins started along c. All the others leave it out. With Pa to Cm we haven't tested the coupling's effect on the formation energy against measurement, and it can differ much between functionals and between programs.", "The hull is built from a list of measured and predicted phases of these elements, in the same method. Most of those were relaxed by a learned potential and then loosely by DFT, which in a few left the potential's cell as it was.", "In our tests the cohesive energies of Th to Cm missed by up to 1 eV per atom.", "A label such as Na1 counts that element's sites, in the structure's order.", "The formation energy is relative to bcc Na, fcc Ce, α-Np and trigonal Te.", "Our list of phases has no other structure of this formula, so none was compared.", "r²SCAN leaves the 4f electron of trivalent Ce at the Fermi level, which can make an insulator a metal. A partly filled 4f shell has several states in r²SCAN, and a calculation can end in one that is up to 0.1 eV per atom above the lowest.", "A partly filled 5f shell has several states in r²SCAN, and a calculation can end in one that is up to 0.1 eV per atom above the lowest, with another gap and another ranking of the magnetic orders.", "The moments on neptunium are the spins alone, without the orbital moment, which opposes the spin and is usually as large or larger. The real moments on neptunium, and their order, may be quite different, or they may vanish.", "Neptunium has no stable isotope, so this crystal is radioactive.", "r²SCAN+rVV10 can choose the wrong magnetic order, or give one to a crystal that really has none.", "The moment on Ce is the spin alone, without the orbital moment, which opposes the spin and is usually larger."], "caution": "Some of these results are doubtful; see the notes after them.", "values": {"formation_energy_eV_per_atom": -1.493, "energy_above_hull_meV_per_atom": 0, "cohesive_energy_eV_per_atom": 4.16, "band_gap_eV": 0.85, "gap_is_direct": false, "least_direct_gap_eV": 0.87, "density_g_per_cm3": 5.63, "volume_Å3_per_atom": 33.24, "magnetic_order": "ferromagnetic", "kind_of_order_is_decided_in_this_method": false, "net_moment_μB_per_formula_unit": 6.0, "formation_energy_with_spin_orbit_eV_per_atom": -1.469, "band_gap_with_spin_orbit_eV": 0.79, "dimensions_of_bonding": 3, "is_polar": false, "nearest_neighbours_Å": {"Np–Te": 3.17, "Ce–Te": 3.19, "Na–Te": 3.24}, "neighbours": {"Na1": "6 Te (4 at 3.24 and 2 at 3.26 Å) [NaTe₆ octahedron]", "Na2": "6 Te (4 at 3.24 and 2 at 3.26 Å) [NaTe₆ octahedron]", "Ce": "6 Te (2 at 3.19 and 4 at 3.20 Å) [CeTe₆ octahedron]", "Np": "6 Te at 3.17 Å [NpTe₆ octahedron]", "Te1": "1 Np at 3.17 Å, 2 Ce at 3.20 Å and 3 Na (2 at 3.24 and 1 at 3.26 Å)", "Te2": "1 Np at 3.17 Å, 2 Ce at 3.19 and 3.20 Å and 3 Na (2 at 3.24 and 1 at 3.26 Å)"}, "lowest_mixture_of_other_formulas": [{"formula": "NaCeTe2", "space_group": "Fd-3m", "share_of_atoms": 0.667, "formation_energy_eV_per_atom": -1.569, "structure_is_by_analogy": true}, {"formula": "NaNpTe2", "space_group": "R-3m", "share_of_atoms": 0.333, "formation_energy_eV_per_atom": -1.338, "structure_is_from": "Alexandria"}], "energy_above_that_mixture_meV_per_atom": -1}, "structure": {"cell": {"a": 7.889, "b": 13.68, "c": 7.847, "beta": 109.63}, "sites": [["Na", "2a", 0, 0, 0], ["Na", "4g", 0, 0.3326, 0], ["Ce", "4h", 0, 0.1667, 0.5], ["Np", "2d", 0, 0.5, 0.5], ["Te", "4i", 0.2507, 0, 0.743], ["Te", "8j", 0.246, 0.3346, 0.7429]], "relaxed_in": "r²SCAN+rVV10", "before_relaxation": {"source": "a calculated one from the Alexandria database", "space_group": "C2/m", "cell": {"a": 7.883, "b": 13.653, "c": 7.944, "beta": 109.31}, "sites": [["Na", "2a", 0, 0, 0], ["Na", "4g", 0, 0.3328, 0], ["Ce", "4h", 0, 0.1665, 0.5], ["Np", "2d", 0, 0.5, 0.5], ["Te", "4i", 0.2486, 0, 0.7379], ["Te", "8j", 0.2446, 0.3346, 0.7379]]}}, "notes_on_the_results": {"notes": ["Another state ties with parallel spins, which are shown by convention.", "Through its 6 Te, each Na shares edges with 6 Na, 4 Ce and 2 Np, and corners with 4 Ce and 2 Np. Through its 6 Te, Ce shares edges with 6 Na, 3 Ce and 3 Np, and corners with 6 Na. Through its 6 Te, Np shares edges with 6 Na and 6 Ce, and corners with 6 Na.", "The magnetic order is undecided, since the lowest states are too close to rank with confidence.", "The gap depends on the order: in r²SCAN+rVV10 and on the same k-points, another state, with opposed spins and no net moment, has a gap that is 0.10 eV wider.", "The band gap is indirect, from the zone-boundary point k = (0, 0, 0.5) to the zone-boundary point k = (0.5, 0.5, −0.5). Both edges of the gap belong to the majority spin. The least direct gap within one spin lies at the zone-boundary point k = (0, 1, 0). Here k is in the reciprocal axes of the conventional cell.", "Spin–orbit coupling changes the gap by at most a third, and on average narrows the direct gaps by under a third of the least one, so the bands are taken not to be inverted by it.", "Beside the open 4f shell of trivalent Ce, the gap in r²SCAN+rVV10 usually opens at the 4f levels, and one of this size was typically a third of HSE06's in our tests."]}, "run_times": {"relaxation_and_ground_state": ["The learned potential PET-OMat, first guess at the structure, which DFT may not use (12 atoms): 11 s on 4 vCPUs (AMD EPYC).", "r²SCAN+rVV10 single point, 2 runs (12 atoms): 2.2 min (60 k-points, light settings) and 3.3 min (3×3×3 k-mesh, spin-polarised) on 4 vCPUs (Intel Xeon).", "r²SCAN+rVV10 single point, 33 runs (spin-polarised): from 23 s (12 atoms, 4×4×4 k-mesh, light settings) to 7.9 min (12 atoms, 60 k-points, light settings) on 16 vCPUs, summing to 72 min.", "r²SCAN+rVV10 relaxation, with its SCF unconverged, 4 runs (spin-polarised): from 7.5 min (12 atoms, 96 k-points, 3 steps) to 20 min (24 atoms, 48 k-points, 3 steps) on 16 vCPUs (Intel Xeon), summing to 44 min.", "r²SCAN+rVV10 relaxation, 4 runs (12 atoms, spin-polarised): from 5.4 min (60 k-points, 6 steps) to 32 min (96 k-points, 4 steps) on 16 vCPUs, summing to 56 min.", "r²SCAN+rVV10 relaxation (24 atoms, 48 k-points, spin-polarised, 4 steps): 41 min on 32 vCPUs (Intel Xeon).", "r²SCAN+rVV10 single point with band energies, 3 runs (12 atoms, spin-polarised): from 56 s (96 k-points, bands at 94 k-points) to 2.5 min (96 k-points, bands at 18 k-points) on 16 vCPUs, summing to 4.8 min.", "r²SCAN+rVV10+SOC single point with band energies, 2 runs (12 atoms, 36 k-points): 23 min (bands at 15 k-points) and 52 min (with a search for the band edges over many further k-points) on 16 vCPUs (Intel Xeon).", "Together these used 89 vCPU-hours."]}}